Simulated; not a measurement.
{"material": "amorphous SiO₂/largely crystalline HfO₂ with an oxide layer of 50% B and 50% Sc, at 10.9×10¹⁴ cations/cm²", "family": "thinner and thicker dipole layers between amorphous silica and largely crystalline hafnia", "design": {"dopant": "Sc", "codopant": "B", "share": 50, "cations": 12}, "added_cations_1e14_per_cm2": {"B": 5.44, "Sc": 5.44}, "method": "Learned potentials made this structure. NEP89 quenched the two films, and PET-MAD relaxed them, and then, with every mass set to 25 u, melted the middle of the stack at 5000 K, held it at 3200 K for 4.5 ps, cooled it to 1400 K in 9 ps and then to 100 K, and relaxed it. r²SCAN at 500 eV (PAW, Γ point, dipole correction) then relaxed it for up to 12 steps, towards 0.12 eV/Å. Atoms tagged 0 stayed where the potentials put them, and those tagged 2 moved as one body. The undoped stacks' and crystalline oxides' values were calculated beforehand in the DFT code, with the same PAW files. A threshold shift is the vacuum step of a blank, which is the same stack with a layer of HfO₂, less this stack's. The blank's layer has as many cations as this one. What HSE06 adds to the blank is taken from a blank with eight. No cell was tested for whether bonds still join the silica to the hafnia.", "check_against_measurements": "At this dose the method failed its check. With La, Al and Y, mean shifts from the blank were 0.37 V off, where predicting no shift gives 0.29, though the three came out in the measured order. From the stack with no layer, which wasn't the check's zero, they were 0.20 V off. The measured values were interpolated or scaled from other doses, and the other elements and quantities are unchecked at this one. No measured shift was compared for B. Measured with Sc alone, in other stacks: −0.05 V for a whole film of its oxide, with fixed charge taken out (Adachi et al., ECS Transactions 11(4), 157, 2007).", "limits": "There is no silicon channel, gate metal or fixed charge, and the layer was put at the interface by hand. The potentials have no explicit long-range electrostatics. PET-MAD's energies favour large dipoles more than r²SCAN's do, so it probably exaggerates differences between layers. The slab's free faces can set its gap. The melt's height is fixed by an assumed volume for each oxide, which the added thickness mostly repeats.", "note": "This is one small glass. Its step scatters from glass to glass by 0.6 to 1.2 V, depending on the layer, so only the mean of many is a prediction. A state's shares are as the DFT code divides it among the atoms, and another division would give other shares.", "zero_of_the_shifts": "The blank only adds HfO₂ to HfO₂, which should shift nothing, yet its vacuum step lies 0.41 ± 0.05 V from that of the stack with no layer, for an unknown cause. So the zero of these shifts is unsure by about that much, and those from the blank were mostly more negative than the measured ones. This layer's mean shift is negative from the blank and positive from the stack with no layer, so the calculation doesn't show which way it moves a threshold.", "threshold_shift_of_all_cells_V": {"mean": -0.246, "standard_error": 0.081, "cells": 127, "mean_from_the_stack_with_no_layer": 0.161}, "r2SCAN": {"vacuum_step_hafnia_less_silica_eV": 1.631, "slab_gap_eV": 2.39, "highest_filled_state_shares": {"O": 0.95, "Si": 0.0, "Hf": 0.04, "Sc": 0.01, "B": 0.0}, "lowest_empty_state_shares": {"O": 0.57, "Si": 0.43, "Hf": 0.0, "Sc": 0.0, "B": 0.0}, "threshold_shift_V": -2.192, "largest_force_left_eV_per_angstrom": 0.074, "dopants": {"B": {"effective_coordination_number": 3.11, "oxygen_bond_angstrom": 1.388, "share_of_its_oxygens_on_Si": 0.19, "share_of_its_oxygens_on_Hf": 0.44}, "Sc": {"effective_coordination_number": 5.15, "oxygen_bond_angstrom": 2.102, "share_of_its_oxygens_on_Si": 0.3, "share_of_its_oxygens_on_Hf": 0.59}}, "Si_O_Si_bridges": 42, "oxygens_on_one_Si": 11, "O_O_bonds": 0}, "structure_from_the_learned_potentials": {"cell_angstrom": [10.5, 10.5, 30.0], "elements": "O O Si Si Si O O O Si O O Si O O Si O Si O Si Si O O O O O Si O Si O O O O Si O Si Si O O Si O O O O Si O O O O O O Si O O Si O O O O O O Si O Si O Si Si O O O Si Si O O O O O O O Hf O O Hf O Hf O Hf Hf O Hf O Hf Hf O O Hf O O O Hf O O O O O O Hf O O Hf O O Hf O O Hf O Hf O Hf O Hf Hf Hf O Hf O Hf O O O Hf O O O O O O O O O Hf O O Hf O O Sc O O O B O B O O Sc Sc O O O B B Sc O O O O B O O Sc Sc O B", "tags": "111000111001100110111010000111100000001000100111101011110011111010111000221111211121221112211211222122211221112111112111122122111212121122111112111111111111111111111111111111", "positions_angstrom": [[5.05, 9.003, 10.655], [9.792, 0.446, 10.781], [0.435, 5.848, 11.194], [5.177, 0.056, 6.932], [10.236, 8.836, 7.318], [8.065, 0.122, 8.631], [4.782, 5.032, 13.196], [5.643, 2.994, 15.871], [6.638, 1.428, 12.38], [1.141, 4.42, 7.712], [4.697, 5.555, 5.751], [1.129, 3.018, 11.746], [8.152, 1.951, 12.106], [2.021, 5.082, 5.347], [1.091, 3.98, 6.145], [3.543, 8.57, 15.356], [7.896, 10.378, 14.533], [6.965, 6.523, 6.895], [9.05, 9.964, 9.749], [4.8, 5.024, 9.5], [1.205, 6.168, 9.733], [5.476, 10.496, 8.495], [7.913, 6.816, 9.225], [4.266, 1.364, 6.533], [8.49, 2.088, 6.902], [3.159, 6.142, 5.877], [2.283, 10.496, 5.561], [5.18, 10.466, 10.068], [0.205, 4.218, 11.209], [1.457, 2.254, 10.292], [4.792, 6.617, 9.784], [9.384, 10.019, 6.522], [2.674, 8.983, 6.075], [4.204, 9.258, 6.653], [2.622, 1.268, 6.545], [8.585, 3.684, 6.558], [8.774, 4.814, 7.739], [2.877, 6.382, 7.464], [2.479, 1.353, 9.594], [6.706, 0.15, 6.326], [2.934, 7.616, 5.193], [1.292, 8.655, 6.907], [9.219, 0.013, 13.496], [8.154, 0.487, 7.053], [1.854, 2.555, 5.967], [8.249, 8.934, 10.684], [3.24, 4.557, 9.302], [6.635, 0.337, 13.548], [5.56, 4.331, 10.747], [9.471, 7.399, 7.125], [5.924, 4.213, 12.338], [7.084, 4.106, 5.968], [8.4, 3.536, 14.698], [9.464, 1.024, 12.278], [6.176, 0.84, 10.928], [7.714, 8.822, 14.861], [10.009, 3.853, 5.712], [5.543, 4.683, 8.115], [4.044, 1.639, 17.492], [9.494, 6.615, 11.22], [8.151, 7.318, 10.729], [8.916, 5.89, 14.323], [4.215, 2.254, 15.996], [2.164, 1.002, 8.105], [5.243, 7.473, 11.074], [2.068, 5.464, 8.528], [0.316, 1.868, 12.603], [3.669, 0.661, 10.307], [5.675, 2.665, 12.724], [8.352, 6.4, 7.757], [6.032, 5.204, 6.641], [10.206, 9.215, 8.898], [9.332, 3.342, 23.162], [1.826, 10.203, 22.543], [10.05, 1.9, 21.35], [0.958, 5.154, 16.633], [9.651, 2.775, 16.458], [2.208, 6.637, 18.996], [3.268, 8.603, 22.992], [2.368, 3.447, 18.968], [10.263, 3.981, 18.939], [6.093, 7.499, 20.767], [9.91, 8.687, 24.807], [5.856, 3.701, 21.783], [1.856, 1.608, 24.468], [3.037, 1.567, 22.805], [9.233, 0.722, 17.778], [4.974, 5.715, 21.814], [1.01, 3.218, 17.434], [4.086, 3.385, 22.958], [8.643, 1.424, 22.958], [0.516, 0.257, 20.63], [4.148, 5.076, 17.44], [6.767, 4.759, 23.703], [5.884, 10.421, 21.88], [8.41, 9.166, 17.697], [9.723, 7.037, 22.921], [7.169, 7.75, 24.733], [5.894, 6.623, 23.782], [2.097, 1.791, 20.938], [9.837, 10.178, 22.667], [1.461, 3.559, 22.669], [1.937, 8.655, 24.622], [6.867, 1.957, 22.113], [7.559, 9.038, 21.198], [0.583, 6.929, 24.382], [1.68, 6.818, 22.683], [4.908, 3.607, 19.951], [3.797, 5.198, 19.329], [2.359, 5.059, 20.953], [1.849, 5.034, 24.691], [3.636, 1.844, 19.494], [0.457, 1.509, 18.702], [10.314, 9.849, 16.549], [8.645, 5.196, 19.414], [3.675, 1.052, 15.04], [8.676, 5.246, 22.923], [2.794, 0.024, 19.122], [0.782, 3.462, 20.653], [0.324, 3.661, 14.558], [1.045, 6.846, 20.704], [2.98, 5.179, 22.983], [0.468, 3.391, 24.363], [7.765, 4.726, 17.694], [8.339, 8.546, 23.328], [9.852, 1.426, 24.65], [3.541, 8.581, 19.128], [10.156, 5.208, 21.187], [5.218, 9.337, 20.188], [7.336, 10.34, 23.326], [0.904, 6.998, 17.388], [9.873, 5.217, 24.703], [0.274, 8.698, 20.55], [5.353, 8.394, 22.545], [7.616, 4.486, 21.048], [2.874, 8.15, 21.038], [3.898, 6.77, 24.043], [4.264, 0.027, 23.23], [7.587, 6.929, 19.552], [7.379, 6.845, 22.353], [7.49, 3.055, 16.674], [2.035, 8.658, 17.611], [4.809, 6.927, 19.308], [0.644, 10.276, 24.256], [9.252, 0.013, 19.66], [3.243, 3.516, 15.522], [2.068, 2.301, 14.41], [7.378, 4.698, 12.792], [10.108, 6.779, 19.019], [4.571, 9.194, 17.317], [4.651, 8.336, 16.275], [2.426, 3.224, 12.607], [2.783, 7.506, 14.974], [8.002, 0.872, 15.8], [9.58, 7.516, 16.461], [0.41, 5.778, 14.413], [2.67, 10.439, 16.829], [4.606, 1.37, 21.154], [3.43, 6.374, 14.406], [5.494, 7.295, 16.062], [7.864, 4.895, 14.145], [9.672, 3.298, 15.164], [4.827, 5.123, 15.681], [1.137, 6.189, 12.586], [7.691, 1.914, 18.197], [6.751, 7.092, 11.528], [1.482, 7.363, 15.245], [9.433, 8.863, 16.807], [1.501, 1.612, 16.268], [4.239, 7.216, 12.321], [8.855, 8.556, 19.668], [7.619, 7.087, 15.699], [6.806, 5.282, 15.079], [4.132, 6.227, 13.228]]}, "structure_after_r2SCAN": {"cell_angstrom": [10.5, 10.5, 30.0], "elements": "O O Si Si Si O O O Si O O Si O O Si O Si O Si Si O O O O O Si O Si O O O O Si O Si Si O O Si O O O O Si O O O O O O Si O O Si O O O O O O Si O Si O Si Si O O O Si Si O O O O O O O Hf O O Hf O Hf O Hf Hf O Hf O Hf Hf O O Hf O O O Hf O O O O O O Hf O O Hf O O Hf O O Hf O Hf O Hf O Hf Hf Hf O Hf O Hf O O O Hf O O O O O O O O O Hf O O Hf O O Sc O O O B O B O O Sc Sc O O O B B Sc O O O O B O O Sc Sc O B", "tags": "111000111001100110111010000111100000001000100111101011110011111010111000221111211121221112211211222122211221112111112111122122111212121122111112111111111111111111111111111111", "positions_angstrom": [[4.992, 9.094, 10.637], [9.805, 0.481, 10.759], [0.438, 5.943, 11.159], [5.177, 0.056, 6.932], [10.236, 8.836, 7.318], [8.065, 0.122, 8.631], [4.827, 5.165, 13.159], [5.777, 3.24, 15.798], [6.67, 1.549, 12.344], [1.141, 4.42, 7.712], [4.697, 5.555, 5.751], [1.118, 3.13, 11.675], [8.18, 2.056, 12.015], [2.021, 5.082, 5.347], [1.091, 3.98, 6.145], [3.659, 8.768, 15.205], [7.93, 10.553, 14.529], [6.965, 6.523, 6.895], [9.061, 9.985, 9.753], [4.8, 5.094, 9.486], [1.196, 6.227, 9.675], [5.476, 10.496, 8.495], [7.907, 6.828, 9.214], [4.266, 1.364, 6.533], [8.49, 2.088, 6.902], [3.159, 6.142, 5.877], [2.283, 10.496, 5.561], [5.166, 10.557, 10.071], [0.181, 4.325, 11.16], [1.399, 2.35, 10.203], [4.776, 6.704, 9.684], [9.384, 10.019, 6.522], [2.674, 8.983, 6.075], [4.204, 9.258, 6.653], [2.622, 1.268, 6.545], [8.585, 3.684, 6.558], [8.774, 4.814, 7.739], [2.877, 6.382, 7.464], [2.442, 1.416, 9.589], [6.706, 0.15, 6.326], [2.934, 7.616, 5.193], [1.292, 8.655, 6.907], [9.235, 0.14, 13.463], [8.154, 0.487, 7.053], [1.854, 2.555, 5.967], [8.231, 8.969, 10.665], [3.246, 4.589, 9.303], [6.669, 0.476, 13.52], [5.595, 4.457, 10.722], [9.471, 7.399, 7.125], [5.98, 4.358, 12.312], [7.084, 4.106, 5.968], [8.504, 3.752, 14.561], [9.481, 1.124, 12.237], [6.18, 0.927, 10.906], [7.746, 9.01, 14.891], [10.009, 3.853, 5.712], [5.543, 4.683, 8.115], [4.147, 1.914, 17.391], [9.491, 6.693, 11.188], [8.124, 7.356, 10.719], [8.996, 6.107, 14.222], [4.357, 2.493, 15.897], [2.164, 1.002, 8.105], [5.192, 7.553, 11.0], [2.068, 5.464, 8.528], [0.325, 1.981, 12.525], [3.682, 0.802, 10.28], [5.738, 2.808, 12.685], [8.352, 6.4, 7.757], [6.032, 5.204, 6.641], [10.206, 9.215, 8.898], [9.423, 3.63, 23.053], [1.918, 10.49, 22.434], [10.144, 2.189, 21.242], [1.025, 5.42, 16.495], [9.762, 3.038, 16.324], [2.307, 6.895, 18.872], [3.36, 8.89, 22.883], [2.456, 3.717, 18.864], [10.353, 4.249, 18.832], [6.183, 7.777, 20.662], [10.002, 8.974, 24.698], [5.958, 3.983, 21.696], [1.948, 1.895, 24.359], [3.129, 1.854, 22.696], [9.298, 0.974, 17.693], [5.062, 6.003, 21.685], [1.095, 3.466, 17.354], [4.177, 3.672, 22.849], [8.735, 1.711, 22.849], [0.596, 0.532, 20.567], [4.262, 5.287, 17.37], [6.859, 5.046, 23.594], [5.98, 10.701, 21.774], [8.502, 9.407, 17.62], [9.814, 7.324, 22.812], [7.261, 8.037, 24.624], [5.985, 6.91, 23.673], [2.183, 2.066, 20.819], [9.928, 10.465, 22.558], [1.553, 3.846, 22.56], [2.029, 8.942, 24.513], [6.956, 2.241, 21.998], [7.637, 9.332, 21.086], [0.675, 7.216, 24.273], [1.772, 7.106, 22.574], [4.994, 3.877, 19.867], [3.901, 5.477, 19.262], [2.446, 5.344, 20.842], [1.941, 5.321, 24.582], [3.732, 2.126, 19.4], [0.544, 1.768, 18.548], [10.352, 10.113, 16.404], [8.754, 5.486, 19.316], [3.81, 1.294, 14.941], [8.768, 5.534, 22.814], [2.908, 0.301, 18.97], [0.876, 3.748, 20.56], [0.428, 3.884, 14.399], [1.151, 7.132, 20.599], [3.072, 5.467, 22.874], [0.56, 3.678, 24.254], [7.933, 5.12, 17.505], [8.431, 8.833, 23.219], [9.944, 1.713, 24.541], [3.657, 8.856, 19.022], [10.241, 5.496, 21.072], [5.309, 9.617, 20.064], [7.428, 10.627, 23.217], [0.996, 7.266, 17.295], [9.964, 5.504, 24.594], [0.365, 8.974, 20.476], [5.445, 8.682, 22.436], [7.705, 4.767, 20.922], [2.976, 8.428, 20.917], [3.99, 7.057, 23.934], [4.356, 0.314, 23.121], [7.698, 7.202, 19.47], [7.467, 7.136, 22.244], [7.632, 3.389, 16.578], [2.121, 8.927, 17.486], [4.91, 7.201, 19.186], [0.736, 10.563, 24.147], [9.346, 0.286, 19.572], [3.389, 3.752, 15.392], [2.218, 2.532, 14.331], [7.437, 4.88, 12.696], [10.217, 7.06, 18.921], [4.664, 9.439, 17.172], [4.751, 8.557, 16.152], [2.472, 3.333, 12.436], [2.864, 7.725, 14.867], [8.054, 1.111, 15.735], [9.669, 7.763, 16.37], [0.482, 6.005, 14.383], [2.758, 10.719, 16.773], [4.686, 1.637, 21.052], [3.471, 6.536, 14.355], [5.574, 7.491, 15.982], [7.954, 5.105, 14.049], [9.782, 3.525, 15.023], [4.922, 5.348, 15.62], [1.198, 6.322, 12.498], [7.84, 2.28, 18.115], [6.693, 7.17, 11.468], [1.557, 7.634, 15.125], [9.502, 9.115, 16.701], [1.605, 1.878, 16.143], [4.154, 7.267, 12.202], [8.957, 8.83, 19.589], [7.71, 7.24, 15.708], [6.898, 5.484, 14.977], [4.129, 6.33, 13.171]]}, "run_times": ["melt and quench of 2 cells with the learned potential PET-MAD, 64 runs (174 atoms): 3,039 to 5,379 s each on 4 vCPUs (AMD EPYC).", "r²SCAN relaxation, 127 runs (174 atoms): 98 to 826 s each on 16 vCPUs (AMD EPYC, Intel Xeon).", "HSE06 single point, 4 runs (174 atoms): 584 to 919 s each on 16 vCPUs (AMD EPYC, Intel Xeon)."]}